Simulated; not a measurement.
{"formula": "MgZnTe2", "space_group": "I-42d", "property": "point defect", "of": {"defect": "Li on Zn's site"}, "method": {"name": "HSE06 supercell at one k-point, with the atoms held where r²SCAN+rVV10 left them after a search in PBEsol, and corrected for its size", "program": "VASP 6.6.1, with our DFT code for the band gap and the permittivities, and pydefect 0.10.1 for the correction", "known_error": "Only two deep acceptors' levels were checked, which were 0.06 and 0.13 eV deeper than measured; it binds localised holes less deeply than our study in r²SCAN, by up to 2 eV in the widest gaps."}, "notes": ["Charges from +1 to −1 were calculated, in a supercell of 48 atoms whose images lie 11.7 Å apart. There, at one mean-value k-point, away from Γ, VASP relaxed eight defect structures with PBEsol, and then, with r²SCAN+rVV10, the best at each charge that the defect held. A relaxation stops, often at its first step in the second functional, once it is predicted to gain under 4 meV more in the first or 8 meV in the second, and that gain is counted. One that runs out of steps may have up to 50 meV left. The size correction (after Kumagai and Oba) uses a static permittivity of 8.6 to 8.7 by axis.", "Only the nearest neighbours are listed, so longer bonds may be left out.", "The remaining notes are on the crystal's structure and ground state.", "The gap in r²SCAN+rVV10 is typically 20 to 30% too narrow, by our tests.", "With spin–orbit coupling a gap in r²SCAN+rVV10 is usually too narrow, so it needn't be nearer the real one than the gap without."], "caution": "Some of these results are doubtful; see the notes after them.", "values": {"host_band_gap_eV": 2.79, "stable_charges": [0, -1], "further_charges_may_be_stable": true, "transition_levels": [{"charges": "0/-1", "above_valence_band_eV": 0.11, "below_conduction_band_eV": 2.68, "kind": "shallow acceptor"}]}, "structure": {"cell": {"a": 6.289, "c": 12.42}, "sites": [["Mg", "4a", 0, 0, 0], ["Zn", "4b", 0, 0, 0.5], ["Te", "8d", 0.2686, 0.25, 0.125]], "relaxed_in": "r²SCAN+rVV10", "starting_structure": "a calculated one from the Alexandria database"}, "ground_state": {"method": "r²SCAN+rVV10", "program": "our DFT code", "energy_above_hull_meV_per_atom": 16, "magnetic_order": "none"}, "notes_on_the_results": {"notes": ["VASP then ran HSE06 on two of the defect's structures and on the perfect cell, with the atoms held. Those are the states that were stable in r²SCAN or might become so, and the hybrid hasn't tested any other charge. The valence-band top is the perfect cell's highest level, moved by r²SCAN's step from its k-point to the true top, and the gap of 2.8 eV is HSE06's by our DFT code. These values leave out spin–orbit coupling, which narrows the ground state's gap by 0.26 eV.", "As the Fermi level rises through the gap, the defect's charge goes from 0 to −1. (0/−1) is shallow: no deeper state of its hole was found, and a hydrogen-like model with a calculated band mass of 0.59 free-electron masses binds it by roughly 0.11 eV. No positive state was found to be stable in the gap (but no starting structure put a second hole into the first one's distortion).", "Counting from the valence-band top, the study from r²SCAN+rVV10's energies, in the same gap, has (0/−1) at 0.24 eV. That study's energy at a charge of 0 isn't plain r²SCAN's, whose self-interaction tends to spread a carrier. The trapped hole's energy is taken from its orbital, as calculated in the same structure without that carrier.", "At a charge of −1, it has 4 Te at 2.69 Å, where Zn had 4 Te at 2.65 Å.", "A shallow level's depth isn't the hybrid's own, since the model takes its mass and permittivity from the study in r²SCAN. HSE06 often makes so wide a gap too narrow, by a few tenths of an eV or, in the widest, by over 2 eV, so levels may lie further from one edge or both than is given, and one just inside the true gap may be missed."]}, "run_times": {"this_property": ["Our DFT code, r²SCAN single point, 2 runs (8 atoms): 8 s (36 k-points) and 10 s (147 k-points) on 4 vCPUs (AMD EPYC).", "Our DFT code, r²SCAN single point with band energies, 3 runs (8 atoms): from 8 s (36 k-points, bands at 3 k-points) to 14 s (36 k-points, bands at 39 k-points) on 4 vCPUs (AMD EPYC), summing to 34 s.", "Our DFT code, HSE06 single point with band energies (8 atoms, 75 k-points, bands at 3 k-points): 77 s on 16 vCPUs (AMD EPYC).", "Our DFT code, r²SCAN DFPT Γ-point phonons, permittivity and Born charges with their ground state (8 atoms, 75 k-points, further k-points of its own for the field's response): 46 s on 16 vCPUs (AMD EPYC).", "pydefect, finite-size charge corrections, 11 runs: 2 to 3 s each on 4 vCPUs, summing to 23 s.", "Its runs, timed or not, include those on the perfect crystal, and the semilocal search for the defect's structures."]}}